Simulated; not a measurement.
{"formula": "YScSi2O7", "space_group": "C2", "property": "lattice thermal conductivity", "of": {"temperature_K": 600}, "method": {"name": "the phonons' Boltzmann equation with three-phonon, four-phonon and isotope scattering, and wave-like tunnelling between branches, on forces from r²SCAN", "program": "The DFT code, phono3py 4.13 and FourPhonon 1.3, with our own scripts for the force constants", "known_error": "In our test of r²SCAN near 300 K on 44 crystals that are bonded in three dimensions, it lay typically 13% above single crystals' measured values and 50% above polycrystals', and one in ten was off by a factor of 2."}, "notes": ["Y and Sc are ordered here on sites with like surroundings, over which a real sample may mix them at random. The conductivity is the ordered model's. Scattering by disorder is left out, so the disordered alloy's may be several times lower, above all where it mixes unlike masses.", "The conductivity is a mean over directions, for the perfect lattice as it is at 0 K, whether or not that survives to this temperature.", "The force constants were fitted to the forces in 142 randomly displaced supercells, with Born charges found by perturbation theory with r²SCAN.", "The strongest bonds set the cubic forces' share, which says little of a loosely held atom.", "The carriers' medians are weighted by the heat that each mode carries, and that of the free path needn't be the product of the other two. These medians follow whichever modes still carry the heat, so more scattering can raise them.", "Branches are counted from the lowest at each wavevector.", "The phonons' mesh has 770 wavevectors, and a listed mode's share of the heat is that of all its equivalent wavevectors together. The modes nearest Γ also stand for the longer waves that the mesh misses, so their shares, and those of the lowest frequencies, depend on the mesh.", "Tunnelling between branches is in the conductivity, and is left out of the shares of the heat and of the medians.", "An element's sites are numbered in the order in which the structure lists them.", "Wavevectors q are in the reciprocal axes of the conventional cell.", "The remaining notes are on the crystal's structure and ground state.", "The gap in r²SCAN is typically 20 to 30% too narrow, by our tests."], "structure": {"cell": {"a": 6.716, "b": 8.68, "c": 4.683, "beta": 101.65}, "sites": [["Y", "2a", 0, 0, 0], ["Sc", "2a", 0, 0.3885, 0], ["Si", "4c", 0.2197, 0.7048, 0.4138], ["O", "2b", 0, 0.7426, 0.5], ["O", "4c", 0.1169, 0.2, 0.2804], ["O", "4c", 0.2144, 0.546, 0.2268], ["O", "4c", 0.2437, 0.3515, 0.7873]], "relaxed_in": "r²SCAN", "starting_structure": "a calculated one from the Materials Project"}, "values": {"conductivity_W_per_m_K": 3.8, "conductivity_by_axis_W_per_m_K": {"a": 4.3, "b": 3.2, "c": 3.9}, "isotopically_pure_conductivity_W_per_m_K": 3.8, "conductivity_in_100_nm_grains_W_per_m_K": 3.1, "conductivity_by_axis_within_one_100_nm_grain_W_per_m_K": {"a": 3.6, "b": 2.6, "c": 3.1}, "frequency_below_which_heat_is_carried_in_100_nm_grains_cm-1": {"50%": 94, "90%": 443}, "percent_of_heat_by_the_lowest_three_branches_in_100_nm_grains": 67, "lattice_thermal_diffusivity_mm2_per_s": 1.3, "isochoric_heat_capacity_MJ_per_m3_K": 3.0, "heat_carriers": {"median_free_path_nm": 16, "median_speed_km_per_s": 3.6, "median_lifetime_ps": 3.7, "percent_of_heat_capacity_that_carries_half_the_heat": 0.65}, "frequency_below_which_heat_is_carried_cm-1": {"50%": 79, "90%": 354}, "percent_of_heat_by_frequency_cm-1": {"0 to 100": 63, "100 to 200": 19, "200 to 300": 6, "300 to 400": 4, "400 to 500": 2, "500 to 600": 2, "over 600": 4}, "percent_of_heat_by_branch": {"1": 26, "2": 27, "3": 21, "4": 2, "5": 2, "6": 1, "7 to 33": 20}, "modes_that_carry_the_most_heat": [{"branch": 3, "at": "q = (0, 0, 1/11)", "equivalent_wavevectors": 2, "frequency_cm-1": 50, "speed_km_per_s": 7.6, "lifetime_ps": 17, "percent_of_heat": 3.9}, {"branch": 1, "at": "q = (0, 1/5, 1/11)", "equivalent_wavevectors": 4, "frequency_cm-1": 36, "speed_km_per_s": 3.5, "lifetime_ps": 29, "percent_of_heat": 2.9}, {"branch": 3, "at": "q = (0, 1/5, 0)", "equivalent_wavevectors": 2, "frequency_cm-1": 57, "speed_km_per_s": 7.0, "lifetime_ps": 10, "percent_of_heat": 2.6}, {"branch": 3, "at": "q = (1/7, 0, 0)", "equivalent_wavevectors": 2, "frequency_cm-1": 66, "speed_km_per_s": 8.9, "lifetime_ps": 6.8, "percent_of_heat": 2.5}, {"branch": 2, "at": "q = (0, 0, 1/11)", "equivalent_wavevectors": 2, "frequency_cm-1": 34, "speed_km_per_s": 5.2, "lifetime_ps": 18, "percent_of_heat": 2.0}, {"branch": 2, "at": "q = (0, 1/5, 1/11)", "equivalent_wavevectors": 4, "frequency_cm-1": 43, "speed_km_per_s": 4.9, "lifetime_ps": 10, "percent_of_heat": 1.9}, {"branch": 3, "at": "q = (1/7, 1/5, 0)", "equivalent_wavevectors": 4, "frequency_cm-1": 86, "speed_km_per_s": 7.8, "lifetime_ps": 3.7, "percent_of_heat": 1.8}, {"branch": 1, "at": "q = (1/7, 0, 0)", "equivalent_wavevectors": 2, "frequency_cm-1": 32, "speed_km_per_s": 4.6, "lifetime_ps": 18, "percent_of_heat": 1.8}], "heat_capacity_weighted_anharmonic_linewidth_percent_of_frequency": 3.3, "cubic_forces_at_classical_thermal_displacements_percent_of_harmonic": 18, "four_phonon_percent_of_heat_carrying_phonons_scattering": 14, "tunnelling_percent_of_conductivity": 16}, "ground_state": {"method": "r²SCAN", "program": "dft", "energy_above_hull_meV_per_atom": 0, "magnetic_order": "none"}, "notes_on_the_results": {"notes": ["The conductivity would be 15% higher without four-phonon scattering, and unchanged in the relaxation-time approximation.", "Our own correction for the longest sound waves, which phono3py's mesh samples poorly, gives 13% of the conductivity.", "The grains' walls are taken to scatter every phonon. The conductivity in grains includes 0.61 W/(m K) of tunnelling, which was calculated again with the walls' scattering added to the modes' widths. The values by axis within one grain include tunnelling.", "Tunnelling isn't calculated again for the mean values without four-phonon scattering and with one isotope of each element, but is held at 0.61 W/(m K).", "By the fitted force constants, the lowest optical mode at Γ is 125 cm⁻¹, moving the atoms mostly along c, with 61% of its kinetic energy on Y, 20% on Sc and 15% on O; and the lowest mode of the waves that double the cell, at q = (1/2, 1/2, 0), is 72 cm⁻¹, with 51% of its kinetic energy on Y, 28% on O (11% on O2) and 12% on Si. A mode can be low because its atoms are heavy, so these shares needn't show which atom is held most loosely.", "A separate calculation of its harmonic spectrum, by frozen waves, found no imaginary mode at its own wavevectors."]}, "run_times": {"this_property": ["Drawing of randomly displaced supercells: 2 s on 4 vCPUs (AMD EPYC).", "r²SCAN single point, 54 runs: from 6 s (55 atoms, 2×2×2 k-mesh) to 19 s (55 atoms, 9 k-points) on 16 vCPUs (AMD EPYC), summing to 7.4 min.", "r²SCAN single point, 92 runs: from 9 s (33 atoms, 2×2×2 k-mesh) to 22 s (55 atoms, 6 k-points) on 4 vCPUs, summing to 24 min.", "r²SCAN DFPT permittivity and Born charges with their ground state (11 atoms, 75 k-points, further k-points of its own for the field's response): 8 s on 16 vCPUs (AMD EPYC).", "phono3py and FourPhonon, phonon Boltzmann transport with three-phonon scattering and randomly sampled four-phonon processes, after a fit of force constants to given forces (11 atoms, 770 three-phonon q-points): 9.6 min on 16 vCPUs (AMD EPYC).", "Together these used 6.2 vCPU-hours."]}}